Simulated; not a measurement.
{"material": "amorphous SiO₂/largely crystalline HfO₂ with an oxide layer of 50% Al and 50% Tc", "family": "dipole layers between amorphous silica and largely crystalline hafnia", "design": {"dopant": "Tc", "codopant": "Al", "share": 50}, "added_cations_1e14_per_cm2": {"Al": 3.63, "Tc": 3.63}, "method": "Learned potentials made this structure. NEP89 quenched the two films, and PET-MAD relaxed them, and then, with every mass set to 25 u, melted the middle of the stack at 5000 K, held it at 3200 K for 4.5 ps, cooled it to 1400 K in 9 ps and then to 100 K, and relaxed it. r²SCAN at 500 eV (PAW, Γ point, dipole correction) then relaxed it for up to 12 steps, towards 0.12 eV/Å. Atoms tagged 0 stayed where the potentials put them, and those tagged 2 moved as one body. The undoped stacks' and crystalline oxides' values were calculated beforehand in the DFT code, with the same PAW files. A threshold shift is the vacuum step of a blank, which is the same stack with a layer of HfO₂, less this stack's. In trials with Tc alone, no chain of bonds joined the silica to the hafnia in 8 of 11 cells. The shift of such a cell is that of two separate faces with the oxide between them, and not of a bonded gate stack.", "check_against_measurements": "This method missed its check: for six elements, differences between mean shifts were 0.32 V off, where 0.25 was allowed and predicting no change gives 0.44. That supports a large change's direction, and not its size. The other quantities are unchecked. Measured with Al alone, in other stacks: +40 mV for each 10¹⁴/cm² (Suarez-Segovia et al., IEEE Electron Device Letters), and +0.12 V for 0.56 nm of its oxide (Zheng et al., IEEE Transactions on Electron Devices, 2022). No measured shift was compared for Tc.", "limits": "There is no silicon channel, gate metal or fixed charge, and the layer was put at the interface by hand. The potentials have no explicit long-range electrostatics. PET-MAD's energies favour large dipoles more than r²SCAN's do, so it probably exaggerates differences between layers. The slab's free faces can set its gap. The melt's height is fixed by an assumed volume for each oxide, which the added thickness mostly repeats.", "note": "This is one small glass. Its step scatters from glass to glass by 0.6 to 1.2 V, depending on the layer, so only the mean of many is a prediction. A state's shares are as the DFT code divides it among the atoms, and another division would give other shares.", "zero_of_the_shifts": "The blank only adds HfO₂ to HfO₂, which should shift nothing, yet its vacuum step lies 0.26 ± 0.05 V from that of the stack with no layer, for an unknown cause. So the zero of these shifts is unsure by about that much, and those from the blank were mostly more negative than the measured ones.", "r2SCAN": {"vacuum_step_hafnia_less_silica_eV": -1.861, "slab_gap_eV": 1.024, "highest_filled_state_shares": {"Si": 0.0, "O": 0.94, "Hf": 0.04, "Tc": 0.0, "Al": 0.01}, "lowest_empty_state_shares": {"Si": 0.0, "O": 0.46, "Hf": 0.03, "Tc": 0.51, "Al": 0.0}, "threshold_shift_V": 0.457, "largest_force_left_eV_per_angstrom": 0.095, "dopants": {"Al": {"effective_coordination_number": 4.11, "oxygen_bond_angstrom": 1.807, "share_of_its_oxygens_on_Si": 0.24, "share_of_its_oxygens_on_Hf": 0.59}, "Tc": {"effective_coordination_number": 4.35, "oxygen_bond_angstrom": 1.755, "share_of_its_oxygens_on_Si": 0.0, "share_of_its_oxygens_on_Hf": 0.56}}, "Si_O_Si_bridges": 46, "oxygens_on_one_Si": 4, "O_O_bonds": 0}, "structure_from_the_learned_potentials": {"cell_angstrom": [10.5, 10.5, 30.0], "elements": "Si O Si O O Si Si O Si O O O O Si O Si O O O O Si O Si O O Si Si Si O O O O Si O O Si O O O Si O O O Si O Si O O O O O O O Si Si O O O O O O O Si Si Si O Si O O Si O O O Hf O O O Hf Hf O Hf O O O O O O O O O O Hf O O O Hf O O O Hf O O O O O Hf O O O Hf O Hf O Hf Hf O Hf O O O O O Hf Hf O Hf Hf O O O Hf O Hf Hf O O Hf O O O Hf O Hf Hf O O O Tc O Tc O O O O Tc Al O O O O O O Al O Al O O O O O Tc Al", "tags": "0000110001101111111110100001111010101101010011010100110011100000000011001221112122121221222111111121221122212212212212111222111122122112212221111111111111111111111111111111", "positions_angstrom": [[4.75, 7.036, 8.464], [2.42, 5.132, 5.718], [0.911, 1.338, 5.983], [9.968, 1.146, 5.214], [7.966, 0.802, 12.054], [7.361, 5.672, 9.138], [4.015, 5.354, 6.096], [6.361, 6.863, 8.674], [9.177, 10.267, 5.647], [10.313, 8.211, 9.738], [5.398, 0.724, 11.984], [8.077, 5.046, 7.816], [0.81, 2.706, 11.7], [4.203, 0.618, 10.903], [6.446, 4.696, 10.072], [0.144, 8.354, 11.35], [2.519, 4.244, 10.412], [9.592, 7.402, 12.158], [4.614, 0.763, 9.33], [2.2, 8.785, 9.07], [1.524, 4.666, 9.203], [4.184, 5.686, 7.704], [2.948, 8.374, 10.449], [8.884, 2.545, 7.928], [4.571, 6.675, 5.307], [6.017, 2.934, 6.07], [1.333, 4.062, 6.311], [6.509, 1.621, 12.721], [1.739, 7.884, 11.458], [6.214, 4.071, 17.214], [3.637, 9.638, 11.14], [9.097, 10.41, 7.287], [10.156, 3.637, 11.09], [2.568, 8.235, 5.327], [3.133, 1.767, 11.168], [8.727, 3.839, 6.955], [10.341, 9.78, 11.996], [7.058, 1.243, 9.572], [7.56, 3.459, 5.866], [8.868, 6.055, 11.684], [10.188, 4.301, 6.318], [6.405, 3.098, 12.096], [1.618, 2.688, 5.477], [0.97, 7.788, 8.679], [1.423, 6.248, 8.882], [8.328, 1.41, 10.521], [4.386, 8.223, 7.403], [8.737, 2.909, 10.899], [6.209, 0.022, 7.322], [9.588, 0.76, 9.733], [0.701, 8.116, 7.145], [10.209, 9.089, 5.126], [0.048, 4.147, 9.612], [2.392, 3.116, 11.621], [6.171, 10.5, 5.692], [0.667, 1.459, 7.582], [8.552, 6.195, 10.094], [2.894, 3.636, 13.038], [4.077, 7.304, 9.928], [5.818, 1.536, 5.231], [7.659, 10.104, 5.117], [1.819, 3.884, 7.833], [4.148, 8.184, 5.781], [5.887, 1.155, 8.432], [1.2, 8.951, 5.841], [4.926, 4.071, 5.678], [9.696, 1.158, 8.173], [5.078, 9.391, 5.191], [9.959, 4.909, 12.038], [6.297, 4.681, 11.706], [1.77, 10.483, 5.852], [5.759, 2.565, 7.641], [6.822, 6.212, 19.182], [4.294, 2.467, 24.459], [0.293, 9.471, 22.871], [8.059, 2.761, 16.043], [1.287, 0.822, 21.262], [5.03, 2.139, 20.741], [6.959, 7.717, 23.356], [1.585, 5.923, 19.306], [4.296, 5.966, 24.458], [3.15, 0.718, 24.881], [0.699, 10.054, 15.903], [5.592, 7.715, 24.828], [4.479, 4.223, 20.665], [0.295, 5.969, 22.87], [5.544, 9.47, 22.872], [5.449, 3.991, 14.671], [0.34, 4.217, 24.825], [8.069, 2.467, 23.067], [8.072, 5.967, 23.065], [0.062, 9.615, 20.825], [2.614, 7.336, 17.267], [6.672, 1.614, 14.266], [4.033, 7.672, 21.029], [2.235, 0.9, 19.297], [0.65, 2.329, 16.28], [5.822, 1.486, 18.999], [8.4, 4.217, 24.878], [0.259, 5.781, 20.812], [5.541, 2.468, 22.872], [3.152, 7.718, 24.88], [8.599, 9.531, 14.498], [3.946, 0.425, 20.723], [0.29, 2.466, 22.868], [9.545, 2.466, 24.455], [3.149, 4.218, 24.883], [6.679, 7.768, 21.242], [5.591, 4.216, 24.828], [9.548, 9.466, 24.459], [6.559, 0.655, 21.274], [9.544, 5.966, 24.456], [0.343, 0.718, 24.828], [9.536, 2.528, 17.679], [1.708, 4.217, 23.355], [2.822, 9.468, 23.068], [8.028, 9.517, 16.38], [5.544, 5.967, 22.871], [3.981, 5.99, 19.232], [1.194, 7.724, 21.172], [8.318, 7.985, 17.488], [8.402, 0.719, 24.883], [4.296, 9.467, 24.457], [6.958, 0.717, 23.357], [9.154, 6.469, 19.937], [5.263, 9.297, 20.75], [5.043, 0.013, 17.788], [6.534, 9.469, 19.131], [2.819, 2.468, 23.07], [2.822, 5.966, 23.068], [5.537, 6.047, 20.718], [5.592, 0.719, 24.83], [1.708, 0.716, 23.353], [2.67, 7.763, 19.477], [6.103, 9.751, 16.354], [8.07, 9.468, 23.075], [1.71, 7.717, 23.354], [1.77, 4.294, 21.139], [8.401, 7.714, 24.882], [0.342, 7.718, 24.827], [6.958, 4.217, 23.354], [3.174, 2.568, 19.932], [7.83, 0.546, 19.609], [8.16, 4.612, 19.542], [9.335, 4.418, 17.92], [2.765, 3.956, 17.977], [3.163, 0.679, 17.614], [2.919, 4.48, 19.536], [2.47, 1.068, 14.455], [3.692, 7.193, 15.902], [10.205, 1.2, 13.902], [1.416, 9.471, 19.32], [8.883, 9.13, 19.928], [9.345, 0.868, 20.949], [6.319, 3.014, 15.891], [9.206, 10.378, 13.151], [8.645, 0.53, 17.63], [9.735, 3.989, 20.811], [3.352, 5.841, 14.784], [3.633, 8.636, 15.057], [0.498, 2.051, 19.128], [4.94, 5.284, 12.275], [7.96, 7.719, 19.197], [6.86, 4.389, 21.184], [4.108, 4.678, 13.647], [5.289, 1.777, 16.436], [8.162, 2.554, 19.205], [7.484, 5.598, 12.374], [4.119, 9.024, 18.889], [5.25, 6.992, 16.472], [0.946, 1.032, 15.137], [10.464, 2.277, 20.971]]}, "structure_after_r2SCAN": {"cell_angstrom": [10.5, 10.5, 30.0], "elements": "Si O Si O O Si Si O Si O O O O Si O Si O O O O Si O Si O O Si Si Si O O O O Si O O Si O O O Si O O O Si O Si O O O O O O O Si Si O O O O O O O Si Si Si O Si O O Si O O O Hf O O O Hf Hf O Hf O O O O O O O O O O Hf O O O Hf O O O Hf O O O O O Hf O O O Hf O Hf O Hf Hf O Hf O O O O O Hf Hf O Hf Hf O O O Hf O Hf Hf O O Hf O O O Hf O Hf Hf O O O Tc O Tc O O O O Tc Al O O O O O O Al O Al O O O O O Tc Al", "tags": "0000110001101111111110100001111010101101010011010100110011100000000011001221112122121221222111111121221122212212212212111222111122122112212221111111111111111111111111111111", "positions_angstrom": [[4.75, 7.036, 8.464], [2.42, 5.132, 5.718], [0.911, 1.338, 5.983], [9.968, 1.146, 5.214], [7.945, 0.888, 12.062], [7.362, 5.675, 9.128], [4.015, 5.354, 6.096], [6.361, 6.863, 8.674], [9.177, 10.267, 5.647], [10.298, 8.187, 9.727], [5.391, 0.742, 11.919], [8.077, 5.046, 7.816], [0.783, 2.716, 11.664], [4.18, 0.604, 10.866], [6.444, 4.699, 10.057], [0.127, 8.346, 11.332], [2.521, 4.234, 10.395], [9.584, 7.404, 12.162], [4.6, 0.746, 9.302], [2.181, 8.803, 9.082], [1.531, 4.68, 9.191], [4.184, 5.686, 7.704], [2.938, 8.371, 10.447], [8.884, 2.545, 7.928], [4.571, 6.675, 5.307], [6.017, 2.934, 6.07], [1.333, 4.062, 6.311], [6.453, 1.657, 12.686], [1.721, 7.879, 11.452], [6.21, 4.013, 17.26], [3.636, 9.622, 11.147], [9.097, 10.41, 7.287], [10.14, 3.668, 11.069], [2.568, 8.235, 5.327], [3.082, 1.727, 11.126], [8.727, 3.839, 6.955], [10.311, 9.78, 11.946], [7.041, 1.261, 9.576], [7.56, 3.459, 5.866], [8.846, 6.063, 11.691], [10.188, 4.301, 6.318], [6.362, 3.146, 12.096], [1.618, 2.688, 5.477], [0.97, 7.788, 8.679], [1.462, 6.262, 8.878], [8.313, 1.454, 10.508], [4.386, 8.223, 7.403], [8.714, 2.96, 10.859], [6.209, 0.022, 7.322], [9.573, 0.785, 9.741], [0.701, 8.116, 7.145], [10.209, 9.089, 5.126], [0.045, 4.204, 9.608], [2.372, 3.088, 11.576], [6.171, 10.5, 5.692], [0.667, 1.459, 7.582], [8.539, 6.199, 10.101], [2.899, 3.597, 12.988], [4.066, 7.306, 9.921], [5.818, 1.536, 5.231], [7.659, 10.104, 5.117], [1.819, 3.884, 7.833], [4.148, 8.184, 5.781], [5.887, 1.155, 8.432], [1.2, 8.951, 5.841], [4.926, 4.071, 5.678], [9.696, 1.158, 8.173], [5.078, 9.391, 5.191], [9.928, 4.913, 12.05], [6.265, 4.718, 11.68], [1.77, 10.483, 5.852], [5.759, 2.565, 7.641], [6.279, 6.198, 18.886], [3.771, 2.426, 24.166], [-0.229, 9.429, 22.577], [7.914, 2.866, 15.8], [0.823, 0.751, 20.995], [4.609, 2.214, 20.472], [6.437, 7.676, 23.063], [1.088, 5.893, 19.062], [3.774, 5.924, 24.164], [2.628, 0.676, 24.587], [0.751, 9.905, 15.74], [5.07, 7.674, 24.535], [3.844, 4.268, 20.567], [-0.227, 5.928, 22.577], [5.022, 9.428, 22.579], [5.36, 4.183, 14.663], [-0.182, 4.175, 24.532], [7.547, 2.426, 22.774], [7.55, 5.926, 22.772], [-0.442, 9.576, 20.54], [2.143, 7.323, 17.016], [6.466, 1.663, 14.246], [3.527, 7.651, 20.687], [1.843, 0.816, 19.081], [0.454, 2.215, 16.235], [5.385, 1.531, 18.747], [7.878, 4.176, 24.585], [-0.316, 5.718, 20.514], [5.019, 2.427, 22.578], [2.63, 7.677, 24.586], [8.417, 9.573, 14.362], [3.488, 0.503, 20.504], [-0.232, 2.425, 22.574], [9.023, 2.425, 24.162], [2.627, 4.176, 24.59], [6.159, 7.745, 20.933], [5.069, 4.175, 24.534], [9.026, 9.425, 24.165], [6.078, 0.645, 20.99], [9.022, 5.925, 24.162], [-0.179, 0.677, 24.534], [9.242, 2.471, 17.444], [1.186, 4.176, 23.061], [2.3, 9.427, 22.775], [7.61, 9.506, 16.145], [5.022, 5.925, 22.578], [3.507, 5.915, 18.9], [0.672, 7.69, 20.868], [7.83, 7.965, 17.251], [7.88, 0.678, 24.589], [3.773, 9.426, 24.164], [6.436, 0.676, 23.064], [8.598, 6.411, 19.65], [4.749, 9.316, 20.456], [4.598, 0.099, 17.476], [6.0, 9.496, 18.84], [2.297, 2.427, 22.776], [2.3, 5.925, 22.775], [5.027, 6.021, 20.423], [5.07, 0.678, 24.536], [1.186, 0.675, 23.06], [2.145, 7.773, 19.171], [5.681, 9.818, 16.08], [7.548, 9.426, 22.781], [1.188, 7.676, 23.061], [1.204, 4.185, 20.803], [7.879, 7.673, 24.589], [-0.18, 7.677, 24.533], [6.436, 4.176, 23.061], [2.771, 2.603, 19.536], [7.374, 0.526, 19.337], [7.618, 4.54, 19.118], [9.056, 4.367, 17.744], [2.209, 4.036, 17.684], [2.702, 0.777, 17.314], [2.412, 4.47, 19.284], [2.489, 1.134, 14.455], [3.341, 7.249, 15.736], [10.256, 1.128, 13.854], [0.896, 9.452, 19.014], [8.355, 9.091, 19.686], [8.875, 0.831, 20.685], [6.165, 3.08, 15.788], [9.184, 10.393, 13.09], [8.267, 0.484, 17.38], [9.177, 3.948, 20.554], [3.134, 5.902, 14.591], [3.3, 8.699, 14.904], [0.122, 2.015, 18.946], [4.901, 5.345, 12.21], [7.432, 7.687, 18.943], [6.279, 4.266, 20.812], [4.021, 4.746, 13.547], [5.022, 1.915, 16.284], [7.798, 2.482, 18.913], [7.452, 5.617, 12.37], [3.535, 9.166, 18.649], [4.852, 7.101, 16.424], [0.968, 0.95, 15.121], [9.965, 2.264, 20.694]]}, "run_times": ["melt and quench of 2 cells with the learned potential PET-MAD, 64 runs (172 atoms): 3,551 to 6,414 s each on 4 vCPUs (AMD EPYC, Intel Xeon).", "r²SCAN relaxation, 128 runs (172 atoms): 168 to 1,793 s each on 16 vCPUs (AMD EPYC, Intel Xeon).", "HSE06 single point, 2 runs (172 atoms): 1,101 to 1,253 s each on 16 vCPUs (AMD EPYC, Intel Xeon)."]}